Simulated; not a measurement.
{"formula": "Mn2Pd5Au5", "space_group": "C2/m", "property": "Mössbauer parameters", "of": {"nucleus": "197Au"}, "method": {"name": "r²SCAN", "program": "dft", "known_error": "Those of linear gold(I) were 11 to 38% too small, and those of square-planar gold(III) up to 1.9 mm/s off, most of all where the measured one is near zero. These runs use the DFT code's usual PAW data, as the ground state did."}, "notes": ["The hyperfine field rests on the calculated magnetic order, leaves out its orbital and dipolar parts, which can be as large, and isn't given as a value. It has hardly been tested at this nucleus, and may be several times off.", "Spin–orbit coupling is left out, which can move the gradients at and beside Au. In our tests it moved some heavy elements' by next to nothing, and Bi's in Bi₂Se₃ by over half.", "The gradients are those of the magnetic state, whose order, uneven filling of the orbitals or slight distortion can give a site a gradient or an asymmetry that the structure's symmetry forbids.", "The remaining notes are on the crystal's structure and ground state.", "r²SCAN can give a metal moments that are too large, or that the real one lacks, and can choose the wrong order."], "caution": "Some of these results are doubtful; see the notes after them.", "structure": {"cell": {"a": 11.926, "b": 3.999, "c": 8.941, "beta": 116.19}, "sites": [["Mn", "4i", 0.084, 0, 0.7462], ["Pd", "2a", 0, 0, 0], ["Pd", "4i", 0.1646, 0, 0.4984], ["Pd", "4i", 0.2559, 0, 0.2526], ["Au", "2d", 0, 0.5, 0.5], ["Au", "4i", 0.3336, 0, 0.9991], ["Au", "4i", 0.4152, 0, 0.7471]], "relaxed_in": "r²SCAN", "starting_structure": "a calculated one from the Alexandria database"}, "values": {"sites": {"Au1": {"isomer_shift_mm_per_s": null, "quadrupole_splitting_mm_per_s": -1.3, "Vzz_1e21_V_per_m2": -12.2, "asymmetry": 0.24, "Vzz_axis": "at 37° to its shortest bond (to Pd)", "contact_hyperfine_field_T": null}, "Au2": {"isomer_shift_mm_per_s": null, "quadrupole_splitting_mm_per_s": 0.61, "Vzz_1e21_V_per_m2": 5.36, "asymmetry": 0.7, "Vzz_axis": "at 65° to its shortest bond (to Pd)", "contact_hyperfine_field_T": null}, "Au3": {"isomer_shift_mm_per_s": null, "quadrupole_splitting_mm_per_s": -0.71, "Vzz_1e21_V_per_m2": -6.24, "asymmetry": 0.69, "Vzz_axis": "at 38° to its shortest bond (to Au)", "contact_hyperfine_field_T": null}}}, "ground_state": {"method": "r²SCAN", "program": "dft", "energy_above_hull_meV_per_atom": 10, "magnetic_order": "ferromagnetic"}, "notes_on_the_results": {"notes": ["The parameters are for atoms at rest. Velocities are for the γ ray of 77.3 keV. The splitting has the sign of eQVzz, for the ground level's tabulated quadrupole moment Q of +547 mb (Stone, IAEA, INDC(NDS)-0833, 2021). A site's number counts its element's sites in the structure's order.", "At Au1 the isomer shift comes out as +1.84 mm/s.", "At Au1 the calculation gives a contact hyperfine field of −73.3 T, counted as positive along the crystal's net spin moment.", "At Au2 the isomer shift comes out as +1.20 mm/s.", "At Au2, a coarser mesh of k-points changes the quadrupole splitting by 0.03 mm/s.", "At Au2 the calculation gives a contact hyperfine field of −68.2 T, counted as positive along the crystal's net spin moment.", "At Au3 the isomer shift comes out as +1.29 mm/s.", "At Au3 the calculation gives a contact hyperfine field of −75.3 T, counted as positive along the crystal's net spin moment.", "By Löwdin's projections in the DFT code, Au1's d orbitals hold 9.71 electrons, and dxy + dx²−y² − (dxz + dyz)/2 − dz² is 0.00, with z along the axis of Vzz; Au2's d orbitals hold 9.73 electrons, and dxy + dx²−y² − (dxz + dyz)/2 − dz² is 0.00, with z along the axis of Vzz; Au3's d orbitals hold 9.73 electrons, and dxy + dx²−y² − (dxz + dyz)/2 − dz² is +0.01, with z along the axis of Vzz. These counts move charge from anions to cations, so they compare only between sites with like neighbours, and to about 0.03 electron. A positive imbalance makes Vzz more positive, but uneven p orbitals, which aren't counted, often outweigh it.", "The isomer shift is against a source in Pt, from the density at the nucleus by a straight line that is fitted to the measured shifts of 12 sites. It misses those by nearly a fifth of their range, so the shift isn't given as a value."]}, "run_times": {"this_property": ["r²SCAN single point with electric field gradients (12 atoms, 960 k-points, spin-polarised): 3.3 min on 16 vCPUs (Intel Xeon).", "r²SCAN single point with electric field gradients on a coarser k-mesh as a check (12 atoms, 525 k-points, spin-polarised): 2.0 min on 16 vCPUs (Intel Xeon).", "r²SCAN single point (12 atoms, 648 k-points, spin-polarised): 1.9 min on 16 vCPUs (AMD EPYC).", "Together these used 1.9 vCPU-hours."]}}